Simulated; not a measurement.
{"formula": "AgNiF5", "space_group": "C2/c", "property": "electric field gradients and quadrupole couplings", "method": {"name": "r²SCAN+U (U = 2.4 eV on Ni)", "program": "our DFT code", "known_error": "In our tests on 74 crystals, none a known magnet or with a U, 83 quadrupole couplings lay typically 10% from the measured ones, but small ones can be far off, and in four salts with nearly degenerate d orbitals Fe's Mössbauer splittings were mostly 1.6 to 3 times too large."}, "notes": ["The gradients are for atoms at rest. Vzz is the tensor's principal value of largest size. A coupling is the size of eQVzz/h, for the isotope's tabulated quadrupole moment Q (Stone, IAEA, INDC(NDS)-0833, 2021). A site's number counts its element's sites in the structure's order.", "The gradient at Ni is less sure than the known error says. In our repeats of gradients over 0.3 × 10²¹ V/m² that passed our other checks, our DFT code's and VASP's sizes differed by over a quarter at 17 of 48 sites of Ni and 12 of 44 of Ir, against 4% of all others.", "The gradients are those of the magnetic state, whose order, uneven filling of the orbitals or slight distortion can give a site a gradient or an asymmetry that the structure's symmetry forbids. Where it makes a site's atoms differ, the largest is given. An NQR line leaves out the hyperfine field of that order, which would split it.", "The remaining notes are on the crystal's structure and ground state.", "A non-collinear magnetic order, of which none was calculated, may be lower.", "In our tests on five chlorides and bromides, the gap in r²SCAN with a U was up to 1.5 eV too narrow. We have tested no fluoride, whose gap may be several eV too narrow.", "r²SCAN+U can choose the wrong magnetic order, or give one to a crystal that really has none."], "values": {"sites": {"Ag": {"Vzz_1e21_V_per_m2": -21.4, "asymmetry": 0.17}, "Ni": {"Vzz_1e21_V_per_m2": -4.41, "asymmetry": 0.19, "Vzz_axis": "towards a neighbouring F", "isotope": "61Ni", "quadrupole_coupling_size_MHz": 17.3, "highest_NQR_line_MHz": 8.7}, "F1": {"Vzz_1e21_V_per_m2": 13.3, "asymmetry": 0.07}, "F2": {"Vzz_1e21_V_per_m2": 23.3, "asymmetry": 0.14}, "F3": {"Vzz_1e21_V_per_m2": 19.0, "asymmetry": 0.41}}}, "structure": {"cell": {"a": 7.083, "b": 7.5, "c": 7.498, "beta": 112.05}, "sites": [["Ag", "4a", 0, 0, 0], ["Ni", "4b", 0, 0.5, 0], ["F", "4e", 0, 0.4412, 0.25], ["F", "8f", 0.0374, 0.2483, 0.9493], ["F", "8f", 0.1996, 0.0503, 0.3827]], "relaxed_in": "r²SCAN+U (U = 2.4 eV on Ni)", "starting_structure": "a calculated one, made by putting other elements into a structure from the Materials Project or the Crystallography Open Database and relaxing it with the learned potential PET-OMat"}, "ground_state": {"method": "r²SCAN+U", "program": "our DFT code", "energy_above_hull_meV_per_atom": 19, "magnetic_order": "antiferromagnetic"}, "notes_on_the_results": {"notes": ["By Löwdin's projections, Ni's d orbitals hold 8.11 electrons, and dxy + dx²−y² − (dxz + dyz)/2 − dz² is −0.02, with z along the axis of Vzz. These counts move charge from anions to cations, so they compare only between sites with like neighbours, and to about 0.03 electron. A positive imbalance makes Vzz more positive, but uneven p orbitals, which aren't counted, often outweigh it."]}, "run_times": {"this_property": ["Our DFT code, r²SCAN+U single point with electric field gradients (28 atoms, 120 k-points, spin-polarised): 37 s on 16 vCPUs (AMD EPYC).", "Our DFT code, r²SCAN+U single point (28 atoms, 120 k-points, spin-polarised): 50 s on 16 vCPUs (AMD EPYC).", "Together these used 23 vCPU-minutes."]}}